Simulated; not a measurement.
{"formula": "ScMgZr4", "space_group": "P2_1/m", "property": "electric field gradients and quadrupole couplings", "method": {"name": "r²SCAN", "program": "dft", "known_error": "In our tests on 74 crystals, none a known magnet or with a U, 83 quadrupole couplings lay typically 10% from the measured ones, but small ones can be far off, and in four salts with nearly degenerate d orbitals Fe's Mössbauer splittings were mostly 1.6 to 3 times too large."}, "notes": ["The gradients are for atoms at rest. Vzz is the tensor's principal value of largest size. A coupling is the size of eQVzz/h, for the isotope's tabulated quadrupole moment Q (Stone, IAEA, INDC(NDS)-0833, 2021). A site's number counts its element's sites in the structure's order.", "The gradients are those of the magnetic state, whose order, uneven filling of the orbitals or slight distortion can give a site a gradient or an asymmetry that the structure's symmetry forbids. Where it makes a site's atoms differ, the largest is given. An NQR line leaves out the hyperfine field of that order, which would split it."], "caution": "Some of these results are doubtful; see the notes after them.", "structure": {"cell": {"a": 5.591, "b": 6.393, "c": 7.828, "beta": 91.3}, "sites": [["Sc", "2e", 0.1617, 0.25, 0.3324], ["Mg", "2a", 0, 0, 0], ["Zr", "2e", 0.5041, 0.25, 0.9991], ["Zr", "2e", 0.8367, 0.25, 0.6631], ["Zr", "4f", 0.3469, 0.5008, 0.6583]], "relaxed_in": "r²SCAN", "starting_structure": "a calculated one from the Alexandria database"}, "values": {"sites": {"Sc": {"Vzz_1e21_V_per_m2": 1.38, "asymmetry": 0.9, "Vzz_axis": "at 30° to its shortest bond (to Mg)", "isotope": "45Sc", "quadrupole_coupling_size_MHz": 7.37, "highest_NQR_line_MHz": 1.44}, "Mg": {"Vzz_1e21_V_per_m2": 0.79, "asymmetry": 0.69, "isotope": "25Mg", "quadrupole_coupling_size_MHz": 3.82, "highest_NQR_line_MHz": 1.06}, "Zr1": {"Vzz_1e21_V_per_m2": -3.51, "asymmetry": 0.86, "isotope": "91Zr", "quadrupole_coupling_size_MHz": 15.0, "highest_NQR_line_MHz": 4.05}, "Zr2": {"Vzz_1e21_V_per_m2": -2.37, "asymmetry": 0.18, "isotope": "91Zr", "quadrupole_coupling_size_MHz": 10.1, "highest_NQR_line_MHz": 3.01}, "Zr3": {"Vzz_1e21_V_per_m2": 1.97, "asymmetry": 0.34, "isotope": "91Zr", "quadrupole_coupling_size_MHz": 8.39, "highest_NQR_line_MHz": 2.46}}}, "ground_state": {"method": "r²SCAN", "program": "dft", "energy_above_hull_meV_per_atom": 108, "magnetic_order": "antiferromagnetic"}, "notes_on_the_results": {"notes": ["At Mg, Zr1, Zr2 and Zr3, a coarser mesh of k-points may change the gradient by up to a quarter, or by 0.04 × 10²¹ V/m² where it is small.", "Where the asymmetry is near 1, Vzz's sign and axis say little.", "The remaining notes are on the crystal's structure and ground state.", "DFT often gives a metal weak moments that the real one lacks, so this one's may not be real."]}, "run_times": {"this_property": ["r²SCAN single point with electric field gradients, 2 runs (24 atoms, spin-polarised): 5.9 min (168 k-points) and 14 min (336 k-points) on 16 vCPUs (AMD EPYC)."]}}